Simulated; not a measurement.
{"property": "core-level binding energies and their shifts (XPS)", "surface": "Ge(100)-(2×1), with one H on each dimer atom", "species": "What this step leaves on the surface.", "step": "Ligand exchange on a hydrogen-ended face, on Ge(100)-(2×1), with one H on each dimer atom: SiH(NMe₂)₃ binds at Ge–H and loses NMe₂ as HNMe₂", "equation": "Ge–H* + SiH(NMe₂)₃ → Ge–SiH(NMe₂)₂* + HNMe₂", "notation": "A star marks what is bound to the surface. NMe₂ is dimethylamido.", "molecules": ["SiH(NMe₂)₃, tris(dimethylamino)silane (3DMAS)", "HNMe₂, dimethylamine"], "structure_from": "r²SCAN+rVV10 in our DFT code relaxed it, after a search with a learned potential. In that functional the step's energy is -0.06 eV, where a negative one is downhill. That doesn't show that the step occurs, and the product may have lower forms.", "series": ["Core levels after a step on several surfaces: SiH(NMe₂)₃ binds at X–H and loses NMe₂ as HNMe₂, changing the surface", "Core levels after a step on Ge(100)-(2×1), with one H on each dimer atom: a precursor of Si binds at Ge–H and loses NMe₂ as HNMe₂, changing the rest of the precursor"], "slab": "The slab was cut from the bulk crystal, with 7 atomic layers and an H-capped back. The lowest 2 layers and their H are held. Here its cell has 56 Ge, 36 H, Si, 4 C and 2 N in all, on 1.28 nm², which makes 0.78 of the added species per nm².", "definition": "A binding energy is the energy that takes one electron out of that atom's core shell, with the other electrons relaxed and the nuclei held, as in the main line of an X-ray photoelectron spectrum (XPS). It counts from the clean face's vacuum level, with the substrate's own lines held where they are on the clean face, as spectra are aligned in practice. A measured spectrum counts from the sample's Fermi level, and so lies several eV lower, so it's the distances between the lines here, the substrate's included, that compare with one. A shift is this line less the other, so that a positive one is a higher binding energy. Its initial-state part is the change in the depth of the shell's Kohn–Sham level without a hole, and its final-state part is the rest, which is negative where the hole is better screened. Satellites, multiplets and vibrations are left out.", "method": "Plane-wave PAW DFT in VASP 6.6.1, in r²SCAN, HSE06 and PBEsol, all on that one structure, with a cutoff of 450 eV, real-space projectors, Gaussian smearing of 0.05 eV, a shifted 2×2 mesh, and the Coulomb kernel cut off across the vacuum. The PAW files are Ge_d, H, Si_GW, C and N_GW. Each energy is the difference of two self-consistent total energies, with and without the hole (ΔSCF). The hole is spherical and has no spin, and the rest of the core is frozen. The runs have no spin. The electron leaves the slab. Our own classical correction turns the thin slab, with a hole in every cell, into a thick solid with one hole. It treats the hole as a charge in a layered dielectric (after Komsa and Pasquarello, Phys. Rev. Lett. 110, 095505, 2013), whose permittivity is the slab's own answer to a field in r²SCAN. With a hole the bands' fillings are held, with few or no empty bands, so VASP's warnings of too few bands and of their order are expected. The energy is minimised until a step gains under 3 meV, or for at most 16 steps (twice, if those still gain over 30), in PBEsol from the ground state's orbitals, and then in each other functional from the last one's. That aims at the state which grows out of the ground state, though where the hole pulls an empty level down, electrons can drift into it. Ge's 3d shell is in the valence, so a hole in its 3p shell stands in for one in 3d. HSE06 took one point of that mesh, plus r²SCAN's change from there to the whole mesh. Charges are Bader's, from critic2, and count the hole's own. They're only a rough guide to a shift, since a hole makes its atom's basin swell, and the border between two atoms of one element moves easily. So a species' gain of Bader electrons overstates what the hole draws from the slab, most of all where its atom is bonded to the surface. A bond here is a distance within about 0.4 Å of the sum of two covalent radii. For H that is 0.3 Å, so a line's fragment may be named without an H that bridges to the surface.", "scale": "The calculation gives only differences, so each functional is made to match one measured line of each element, which no shift depends on: Si 2p3/2 at 107.1 eV in SiH4 gas (our estimate from the 107.3 eV that Ozaki et al., 2016 give for Si 2p, which we take for the doublet's centre); N 1s at 405.52 eV in NH3 gas (as given by Jana and Herbert, 2023); C 1s at 290.84 eV in CH4 gas (as given by Wang and Chong, 2025); Ge 3d5/2 at 36.85 eV in GeH4 gas (our estimate from the unresolved doublet's 36.9 eV in Perry and Jolly, 1973, on a later calibration).", "known_errors": "Our lab check was on bare and ended faces of Si, Ge, diamond and SiC, small organic molecules on Si and Ge, and bare III–V faces. r²SCAN missed 31 measured shifts between two lines of one element in one sample by 0.12 eV on average, or 25% of their mean size (HSE06 by 0.12 eV and PBEsol by 0.14 eV), and by 0.6 at most, and had the right sign in 24 of the 25 of 0.2 eV or more. It missed 6 distances between lines of unlike elements by 0.17 eV on average, or 0.06% (HSE06 by 0.16 eV and PBEsol by 0.24 eV), and by 0.3 at most. In a change of those from one species or surface to another it missed by 0.23 eV, or 25% of the changes' mean size. That met our own marks. It had no case like this one, with such a species on this sort of substrate, so these values' errors may be larger. On the molecules by which we chose the PAW files, r²SCAN's shifts differed on average from those of all-electron PySCF, whose whole core relaxes, by 0.18 eV for Si (7%; 6 molecules; 0.11 eV in the final-state part alone), 0.04 eV for N (1%; 8 molecules; 0.02 eV in the final-state part alone), 0.05 eV for C (1%; 10 molecules; 0.03 eV in the final-state part alone) and 0.04 eV for Ge (1%; 5 molecules; 0.10 eV in the final-state part alone). In tests on a few insulators and semiconductors, a line moved by 0.03 eV on average and 0.16 at most with the holes twice as far apart, at the same coverage (21 holes, in PBEsol); by 0.03 eV on average and 0.10 at most with a thicker slab (9 holes, in PBEsol); by 0.01 eV on average and 0.08 at most with a finer k-mesh (15 holes, in PBEsol); by 0.03 eV on average and 0.13 at most with a cutoff of 600 eV and exact projectors (9 holes, in r²SCAN). No shift of a surface species from a free molecule was checked against measurements, and such a one also has the error of the face's vacuum level. The lines are for this coverage, and include the field of the species in the other cells. In three PBEsol tests outside metals, a quarter of the coverage moved a line by 0.14 to 0.37 eV, or 14 to 27% of the species' change to the vacuum level. A line also depends on its structure: bonds 0.02 Å shorter moved one molecule's Hf 4f by 0.22 eV.", "substrate": {"about": "Its own lines are of a hole on one atom near the clean slab's middle, which is only 4 Å under its outermost atoms, moved by their initial-state shifts to the mean of that element's atoms there.", "binding_energy_eV": {"Ge 3d5/2": {"r²SCAN": 33.66, "HSE06": 33.71, "PBEsol": 33.7}}, "standard_deviation_of_those_atoms'_levels_in_r²SCAN_eV": {"Ge": 0.12}, "electronic_permittivity_in_the_slab's_middle_in_r²SCAN": 15.0, "change_of_the_vacuum_level_from_the_clean_face's_in_r²SCAN_eV": -0.45}, "lines": [{"line": "Si 2p3/2", "atom": "Si1", "which_is": "Si in C4H13N2Si, bonded to H and 2 N, and to Ge of the surface", "atoms_like_it_with_itself": 1, "bond_lengths_ang": {"H": [1.48], "N": [1.72, 1.72], "surface Ge": [2.39]}, "height_over_the_clean_face's_outermost_heavy_atom_ang": 2.4, "binding_energy_eV": {"r²SCAN": 105.0, "HSE06": 105.01, "PBEsol": 104.94}, "shifts": [{"from": "free SiH(NMe2)3's Si bonded to H and 3 N", "eV": {"r²SCAN": -1.17, "HSE06": -1.19, "PBEsol": -1.15}, "initial-state_part_in_r²SCAN_eV": 0.88, "final-state_part_in_r²SCAN_eV": -2.05}], "in_r²SCAN": {"bader_charge_without_and_with_the_hole_e": [2.45, 1.83], "species'_gain_of_bader_electrons_with_the_hole": 0.76, "correction_for_the_hole's_images_already_included_eV": 2.67}}, {"line": "N 1s", "atom": "N2", "which_is": "N in C4H13N2Si, bonded to 2 C and Si", "atoms_like_it_with_itself": 2, "bond_lengths_ang": {"C": [1.45, 1.45], "Si": [1.72]}, "height_over_the_clean_face's_outermost_heavy_atom_ang": 2.7, "binding_energy_eV": {"r²SCAN": 402.88, "HSE06": 402.89, "PBEsol": 402.99}, "shifts": [{"from": "free SiH(NMe2)3's N bonded to 2 C and Si", "eV": {"r²SCAN": -0.87, "HSE06": -0.9, "PBEsol": -0.92}, "initial-state_part_in_r²SCAN_eV": 0.78, "final-state_part_in_r²SCAN_eV": -1.65}], "in_r²SCAN": {"bader_charge_without_and_with_the_hole_e": [-1.56, -1.35], "species'_gain_of_bader_electrons_with_the_hole": 0.37, "correction_for_the_hole's_images_already_included_eV": 2.8}}, {"line": "C 1s", "atom": "C3", "which_is": "C in C4H13N2Si, bonded to 3 H and N", "atoms_like_it_with_itself": 4, "bond_lengths_ang": {"H": [1.09, 1.1, 1.1], "N": [1.45]}, "height_over_the_clean_face's_outermost_heavy_atom_ang": 2.0, "binding_energy_eV": {"r²SCAN": 290.01, "HSE06": 290.0, "PBEsol": 289.93}, "shifts": [{"from": "free SiH(NMe2)3's C bonded to 3 H and N", "eV": {"r²SCAN": -1.12, "HSE06": -1.14, "PBEsol": -1.19}, "initial-state_part_in_r²SCAN_eV": 0.58, "final-state_part_in_r²SCAN_eV": -1.7}], "in_r²SCAN": {"bader_charge_without_and_with_the_hole_e": [0.4, -0.74], "species'_gain_of_bader_electrons_with_the_hole": 0.21, "correction_for_the_hole's_images_already_included_eV": 2.69}}, {"line": "Ge 3d5/2", "atom": "Ge4", "which_is": "surface Ge bonded to 3 Ge, and to Si of the species", "atoms_like_it_with_itself": 1, "bond_lengths_ang": {"Ge": [2.45, 2.46, 2.51], "species Si": [2.39]}, "height_over_the_clean_face's_outermost_heavy_atom_ang": 0.1, "binding_energy_eV": {"r²SCAN": 33.52, "HSE06": 33.59, "PBEsol": 33.57}, "shifts": [{"from": "the substrate's own line", "eV": {"r²SCAN": -0.14, "HSE06": -0.12, "PBEsol": -0.13}, "initial-state_part_in_r²SCAN_eV": -0.22, "final-state_part_in_r²SCAN_eV": 0.08}], "in_r²SCAN": {"bader_charge_without_and_with_the_hole_e": [-0.18, -0.64], "correction_for_the_hole's_images_already_included_eV": 2.35}}], "agreement_of_the_functionals": {"shifts_whose_sign_they_agree_on": 4, "shifts_whose_sign_they_disagree_on": 0, "their_mean_span": "0.05 eV, or 6% of the shifts' mean size"}, "clean_face's_top_atoms'_binding_energies_in_r²SCAN_eV": ["Ge bonded to H and 3 Ge, 0.0 Å deep: 33.81", "Ge bonded to 4 Ge, 1.3 Å deep: 33.65"], "structure": {"about": "In Å, with z along the outward normal. The atoms with lines are numbered, and the rest of the species and the slab's nearest atoms follow.", "cell_ang": [[11.313, 0.0, 0.0], [0.0, 11.313, 0.0], [0.0, 0.0, 24.0]], "atoms": ["Si1 0.00 0.00 0.00", "N2 0.48 1.62 0.32", "C3 -0.09 2.74 -0.40", "Ge4 0.40 -0.42 -2.32", "H 0.87 -0.84 0.86", "C -1.97 -1.21 1.56", "N -1.60 -0.51 0.34", "C -2.75 0.05 -0.35", "H -2.46 -0.55 2.29", "H -1.08 -1.64 2.03", "H -2.66 -2.03 1.34", "H -2.44 0.48 -1.30", "H -3.25 0.83 0.24", "H -3.49 -0.73 -0.56", "C 1.17 2.02 1.53", "H 1.62 1.15 2.01", "H 0.50 2.51 2.24", "H 1.97 2.73 1.29", "H 0.69 3.47 -0.68", "H -0.58 2.40 -1.32", "H -0.84 3.28 0.20", "H -2.79 -2.94 -0.94", "H 2.93 2.78 -0.94", "Ge -1.43 -1.40 -3.63", "Ge 1.38 1.41 -3.63", "Ge 2.17 -2.19 -2.40", "H -3.15 -8.19 -0.94", "H -0.28 -5.38 -0.94", "H 5.38 0.26 -0.95", "H 2.57 -2.59 -0.96", "Ge -1.61 -6.89 -3.65", "Ge -4.44 -9.72 -3.65", "Ge 3.25 2.39 -2.39", "Ge -3.50 -7.83 -2.40", "Ge -2.41 -3.26 -2.39", "Ge -0.65 -5.03 -2.39"]}, "run_times": ["the ground state of a slab in VASP, in PBEsol and then r²SCAN, with its answer to a field (99 atoms): 918 s on 16 vCPUs (Intel Xeon).", "the ground state of a slab in VASP, in PBEsol and then r²SCAN and then HSE06 (99 atoms): 2,459 s on 16 vCPUs (AMD EPYC).", "a core hole of a slab in VASP, in PBEsol and then r²SCAN, 4 runs (99 atoms): 575 to 1,109 s each on 16 vCPUs (AMD EPYC, Intel Xeon).", "a core hole of a slab in VASP, in PBEsol and then r²SCAN and then HSE06, 4 runs (99 atoms): 1,244 to 2,110 s each on 16 vCPUs (AMD EPYC, Intel Xeon)."]}